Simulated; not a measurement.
{"kind": "a ferroelectric domain wall's energy and its barrier to moving", "material": "SiC", "phase": "wurtzite (P6₃mc), whose non-polar parent has flat hexagonal layers. That phase is assumed, and needn't be the stable one, nor switch in practice", "condition": "a bulk crystal strained across its polar axis, by −2% in both directions, with c relaxed, as in a film", "wall": "180° wall on (11-20), the armchair inversion boundary", "method": "Plane-wave PAW DFT at 0 K, with no applied field and no zero-point energy, in our DFT code, whose builds are named with the runs below. The main method is r²SCAN+rVV10, on whose forces the structures were relaxed. The periodic cell has 60 sites and two walls, and is 23 Å long. Its first two vectors are the single domain's, and its third was free, under that domain's own stress, so that the energies are enthalpies. The two domains were joined at a plane and relaxed, from 3 starts. The learned potential PET-MAD then relaxed 15 shaken or shifted copies of one wall, and found no other low form that passed our tests. The step is a climbing elastic band of 7 images, on which one wall moves by 1.51 Å to its next like place, everywhere at once. PET-MAD relaxed 4 starting paths, and DFT 2 of them, with steps that the potential proposed. All that was done again in r²SCAN and PBEsol, each from its own relaxed crystal. The values in LDA and HSE06 are single points on the main method's structures, stretched to each one's own lattice, which tend to agree better than separate relaxations would. Our DFT code's energies are on a 4×4×1 k-mesh through Γ, where the relaxations had it shifted, at a cutoff of 390 eV. Its search for lower electronic states was on for each of those points, which were closed shells, without spin. A real wall moves far more easily, by small nuclei and with the help of heat.", "numerical_checks": "In a few early wurtzites and PbTiO₃, VASP's wall energies and barriers on the same structures lay within 3% of these. In 19 walls a search three times as wide changed no energy by over 0.1%, and lowered no barrier by over 3.4 mJ/m² (7%). In short cells of 17 wurtzites and PbTiO₃ the RPA's wall energies lay 3 to 14% over r²SCAN's, and its barriers within 9%. In AgI, CuI and CuBr its energies were 25 to 290% higher, and its barriers up to 41%. In nine fluorites its energies lay within 3%, but for the Pbca wall's, which were about 10 mJ/m² (35 to 71%) lower, and its barriers were up to 54% higher. In longer cells GaN's values moved by under 1%, and the energy and barrier of PbTiO₃'s 90° wall by 1.5 and 11%.", "series": ["The 180° wall on (11-20), the armchair inversion boundary, in bulk SiC that is strained across its polar axis, changing the biaxial strain"], "lab_check": "No measured barrier or binding energy was found, nor any directly measured wall energy, so those are unchecked. The main method met five of six marks on walls' structure and gap, which were set beforehand. At GaN's (10-10) wall one domain's Ga layers lie 7.5 pm along c from the other's N layers, against a measured 8 ± 1 (7% less), and the wall expands by 4.7 pm, against 0 ± 4, which is the miss (1.7% of the planes' spacing; Labat et al., doi:10.1021/acsnano.5b03857). That plane is lower than (11-20), as is seen. The gap there is unchanged within 0.4%, where luminescence suggests a fall of 0.55% (arXiv:1607.04036). That met its mark only barely, so small changes of a gap shouldn't be trusted. In GaN with 31% Sc, the steps between facing columns are 2% larger for the metals, and 15% smaller for N, than those imaged in a film that its authors modelled at that share (arXiv:2312.08645).", "wall_energy_mJ_per_m2": {"r²SCAN+rVV10": 604.6, "r²SCAN": 583.6, "PBEsol": 604.2, "LDA": 626.0, "HSE06": 612.2}, "barrier_to_one_step_mJ_per_m2": {"r²SCAN+rVV10": 647.7, "r²SCAN": 647.7, "PBEsol": 606.8, "LDA": 626.3, "HSE06": 658.4}, "agreement": "The methods agree on the sign of the wall's energy, and span 7% of the largest value. The methods agree on the sign of the barrier, and span 8% of the largest value.", "frame": "The wall lies in the xy plane, with the domain A above it and B below, and a step moves it upwards, so that B grows. From the non-polar parent, A's cations are shifted against its anions towards +x, and B's towards −x, and at a 90° wall both towards +z as well. A row is a line of atoms along x.", "in_r²SCAN+rVV10": {"single_domain": {"lattice_Å": {"a": 3.011, "c": 5.062}, "tensile_stress_GPa": {"a": -13.8, "c": 0.0}, "change_of_polarisation_as_the_wall_passes_by_Berry_phases_µC_per_cm2": 400.5}, "expansion_across_the_wall_pm": 3, "offset_of_A's_cation_lattice_from_B's_along_x_and_y_pm": [76, 0], "rows_across_the_wall": {"columns": "element, height above the wall (Å), shift along x (Å) from the middle of its three anions in the basal plane and the two along c", "rows": ["Si -5.3 -0.642", "Si -5.3 -0.642", "Si -3.8 -0.643", "Si -3.8 -0.644", "Si -2.3 -0.651", "Si -2.3 -0.651", "Si -0.8 -0.542", "Si -0.8 -0.542", "Si 0.8 0.542", "Si 0.8 0.542", "Si 2.3 0.651", "Si 2.3 0.651", "Si 3.8 0.643", "Si 3.8 0.643", "Si 5.3 0.642", "Si 5.3 0.642"]}, "bonds_and_charges": {"about": "An ion's neighbours are the counter-ions within 1.27 times the mean of its three shortest bonds.", "in_a_domain": {"Si": {"ions_by_number_of_neighbours": {"4": 2}, "shortest_mean_longest_bond_Å": [1.853, 1.862, 1.889], "least_and_most_Bader_charge": [2.93, 2.93]}, "C": {"least_and_most_Bader_charge": [-2.93, -2.93]}}, "within_2.9_Å_of_the_wall": {"Si": {"ions_by_number_of_neighbours": {"4": 8}, "shortest_mean_longest_bond_Å": [1.82, 1.851, 1.884], "least_and_most_Bader_charge": [2.94, 2.96]}, "C": {"least_and_most_Bader_charge": [-2.96, -2.94]}}, "the_same_at_the_top_of_the_step": {"Si": {"ions_by_number_of_neighbours": {"3": 1, "4": 7}, "shortest_mean_longest_bond_Å": [1.794, 1.845, 1.93], "least_and_most_Bader_charge": [2.81, 2.98]}, "C": {"least_and_most_Bader_charge": [-2.98, -2.82]}}}, "step": {"wall's_area_in_the_cell_Å2": 26.4, "images'_energies_meV": [0, 238, 836, 1070, 745, 1070, 786, 203, 0], "share_of_the_step's_dipole_by_formal_charges": [0.0, 0.08, 0.2, 0.31, 0.5, 0.69, 0.81, 0.93, 1.0], "furthest_move": "Si, by 0.76 Å", "order": "The cell's 2 moving rows go one after another.", "field_that_would_tilt_every_image_below_the_start_to_first_order_MV_per_cm": 43.0}}, "in_r²SCAN": {"lattice_Å": {"a": 3.014, "c": 5.066}, "tensile_stress_GPa": {"a": -13.7, "c": 0.0}, "change_of_polarisation_as_the_wall_passes_by_Berry_phases_µC_per_cm2": 399.5}, "in_PBEsol": {"lattice_Å": {"a": 3.014, "c": 5.07}, "tensile_stress_GPa": {"a": -13.0, "c": 0.0}, "change_of_polarisation_as_the_wall_passes_by_Berry_phases_µC_per_cm2": 400.1}, "band_edges": {"about": "On the k-mesh, with the potentials lined up in the middles of the domains.", "r²SCAN+rVV10": {"gap_of_a_single_domain_eV": 2.355, "gap_of_the_cell_with_walls_eV": 2.54, "shifts_of_its_valence_and_conduction_edges_eV": [-0.05, 0.14]}, "HSE06": {"gap_of_a_single_domain_eV": 2.899, "gap_of_the_cell_with_walls_eV": 3.082, "shifts_of_its_valence_and_conduction_edges_eV": [-0.04, 0.14]}}, "structure_in_r²SCAN+rVV10": {"about": "The atoms within 5.5 Å of the plane where the domains were joined, in Å.", "cell": [[5.062, 0.0, 0.0], [0.0, 5.215, 0.0], [0.0, 2.607, 22.638]], "atoms": ["Si -0.308 4.259 -5.280", "Si 2.224 0.784 -5.280", "C 0.334 0.783 -5.280", "C 2.866 4.261 -5.280", "Si -0.308 1.653 -3.775", "Si 2.223 3.391 -3.775", "C 0.334 3.391 -3.774", "C 2.865 1.652 -3.774", "Si -0.311 4.263 -2.268", "Si 2.220 0.780 -2.268", "C 0.342 0.777 -2.270", "C 2.873 4.266 -2.270", "Si -0.308 1.677 -0.800", "Si 2.223 3.366 -0.800", "C 0.339 3.378 -0.799", "C 2.870 1.665 -0.799", "Si 0.457 4.285 0.805", "Si 2.988 0.758 0.805", "C -0.191 0.770 0.804", "C 2.341 4.273 0.804", "Si 0.459 1.655 2.273", "Si 2.991 3.387 2.274", "C -0.194 3.385 2.276", "C 2.338 1.658 2.276", "Si 0.457 4.260 3.781", "Si 2.988 0.783 3.781", "C -0.185 0.783 3.780", "C 2.346 4.259 3.780", "Si 0.456 1.651 5.286", "Si 2.988 3.391 5.286", "C -0.186 3.390 5.285", "C 2.345 1.652 5.285"]}, "run_times": ["r²SCAN+rVV10 relaxation of the unit cell in our DFT code, with starts or steps proposed by the learned potential PET-MAD, and its Berry phases, 2 runs (4 atoms): 21 to 36 s each on 8 vCPUs (AMD EPYC).", "r²SCAN+rVV10 relaxations and elastic bands of a clean wall in our DFT code, with starts or steps proposed by the learned potential PET-MAD (60 atoms): 552 s on 16 vCPUs (AMD EPYC).", "r²SCAN+rVV10 single points in our DFT code, with a search for lower electronic states (60 atoms): 33 s on 16 vCPUs (AMD EPYC).", "LDA relaxation of the unit cell in our DFT code, with starts or steps proposed by the learned potential PET-MAD, and its Berry phases, 2 runs (4 atoms): 16 to 31 s each on 8 vCPUs (AMD EPYC).", "LDA single points in our DFT code, with a search for lower electronic states (60 atoms): 23 s on 16 vCPUs (Intel Xeon).", "HSE06 relaxation of the unit cell in our DFT code, with starts or steps proposed by the learned potential PET-MAD, 2 runs (4 atoms): 16 to 27 s each on 8 vCPUs (AMD EPYC).", "HSE06 single points in our DFT code, with a search for lower electronic states (60 atoms): 23 s on one H200.", "r²SCAN relaxation of the unit cell in our DFT code, with starts or steps proposed by the learned potential PET-MAD, and its Berry phases, 2 runs (4 atoms): 21 to 35 s each on 8 vCPUs (AMD EPYC).", "r²SCAN relaxations and elastic bands of a clean wall in our DFT code, with starts or steps proposed by the learned potential PET-MAD (60 atoms): 437 s on 16 vCPUs (AMD EPYC).", "r²SCAN single points in our DFT code, with a search for lower electronic states (60 atoms): 25 s on 16 vCPUs (AMD EPYC).", "PBEsol relaxation of the unit cell in our DFT code, with starts or steps proposed by the learned potential PET-MAD, and its Berry phases, 2 runs (4 atoms): 19 to 29 s each on 8 vCPUs (AMD EPYC).", "PBEsol relaxations and elastic bands of a clean wall in our DFT code, with starts or steps proposed by the learned potential PET-MAD (60 atoms): 481 s on 16 vCPUs (AMD EPYC).", "PBEsol single points in our DFT code, with a search for lower electronic states (60 atoms): 28 s on 16 vCPUs (Intel Xeon)."]}